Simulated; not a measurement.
{"formula": "Gd2OS2", "space_group": "P2_1/c", "property": "Mössbauer parameters", "of": {"nucleus": "155Gd"}, "method": {"name": "r²SCAN", "program": "dft", "known_error": "In our tests its isomer shifts missed 17 measured ones by 0.02 mm/s on average, of a range of 0.7."}, "notes": ["The parameters are for atoms at rest. Velocities are for the γ ray of 86.5 keV. The coupling is eQVzz, for the ground level's tabulated quadrupole moment Q of +1270 mb (Stone, IAEA, INDC(NDS)-0833, 2021). A site's number counts its element's sites in the structure's order.", "The isomer shift is against a source in SmPd₃, from the density at the nucleus by a straight line that is fitted to the measured shifts of 17 sites. Thirteen of those sites are in closely related silicides, and none is in an oxide. In our tests on three metals, Vzz was 0.4 to 1.6 times the measured one.", "Spin–orbit coupling is left out, which can move the gradients at and beside Gd. In our tests it moved some heavy elements' by next to nothing, and Bi's in Bi₂Se₃ by over half.", "The gradients are those of the magnetic state, whose order, uneven filling of the orbitals or slight distortion can give a site a gradient or an asymmetry that the structure's symmetry forbids.", "The remaining notes are on the crystal's structure and ground state.", "The gap in r²SCAN is typically 20 to 30% too narrow, by our tests.", "r²SCAN can choose the wrong magnetic order, or give one to a crystal that really has none."], "caution": "The crystal's structure or ground state is in some doubt; see the notes after the results.", "structure": {"cell": {"a": 8.356, "b": 6.999, "c": 6.928, "beta": 99.21}, "sites": [["Gd", "4e", 0.0777, 0.1406, 0.3178], ["Gd", "4e", 0.3619, 0.5545, 0.2492], ["O", "4e", 0.117, 0.0871, 0.6492], ["S", "4e", 0.1784, 0.6384, 0.5704], ["S", "4e", 0.4227, 0.2237, 0.47]], "relaxed_in": "r²SCAN", "starting_structure": "a measured one from the Crystallography Open Database"}, "values": {"sites": {"Gd1": {"isomer_shift_mm_per_s": 0.53, "quadrupole_coupling_mm_per_s": -10.67, "Vzz_1e21_V_per_m2": -24.2, "asymmetry": 0.37, "Vzz_axis": "at 19° to its shortest bond (to O)"}, "Gd2": {"isomer_shift_mm_per_s": 0.54, "quadrupole_coupling_mm_per_s": -6.91, "Vzz_1e21_V_per_m2": -15.7, "asymmetry": 0.31, "Vzz_axis": "at 24° to its shortest bond (to O)"}}, "mean_isomer_shift_mm_per_s": 0.54}, "ground_state": {"method": "r²SCAN", "program": "dft", "energy_above_hull_meV_per_atom": 4, "magnetic_order": "antiferromagnetic", "kind_of_order_is_decided_in_this_method": false}, "notes_on_the_results": {"notes": ["No hyperfine field is given, since in our tests at Eu and Gd its contact part was 3 to 8 times the whole measured field.", "The remaining notes are on the crystal's structure and ground state.", "The magnetic order is undecided, since the lowest states are too close to rank with confidence."]}, "run_times": {"this_property": ["r²SCAN single point with electric field gradients (40 atoms, 56 k-points, spin-polarised): 1.9 min on 16 vCPUs (AMD EPYC)."]}}